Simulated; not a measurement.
{"formula": "MgSnN2", "space_group": "Pna2_1", "property": "point defect", "of": {"defect": "Sb on Sn's site"}, "method": {"name": "r²SCAN supercell at one k-point, searched from several starting structures in PBEsol, relaxed in VASP, given its energies by single points in our DFT code, corrected for its size, and set against HSE06's band edges", "program": "VASP 6.6.1 for the supercells' structures, with our DFT code for their energies, our DFT code for the band edges and the permittivity, and pydefect 0.10.1 for the correction", "known_error": "Twenty donors' levels were 0.15 eV from measured ones on average, but the seven deeper than 0.1 eV were 0.4 off and the worst 1.4; formation energies were 0.5 eV off for Schottky and Frenkel pairs, nearly all in halides, and a like calculation of neutral oxygen vacancies was 0.8 eV off. All those tests but the oxygen vacancies' had VASP's energies for the supercells, and not our DFT code's. The cells weren't relaxed again in our DFT code, which would usually change the energies only slightly."}, "notes": ["Charges from +1 to −1 were calculated, in a supercell of 64 atoms whose images lie 10.6 Å apart. There, at one mean-value k-point, away from Γ, VASP relaxed eleven defect structures with PBEsol, and then, with r²SCAN, the best at each charge that the defect held. A relaxation stops, often at its first step in the second functional, once it is predicted to gain under 4 meV more in the first or 8 meV in the second, and that gain is counted. One that runs out of steps may have up to 50 meV left. The size correction (after Kumagai and Oba) uses a static permittivity of 8.8 to 10.4 by axis.", "Only the nearest neighbours are listed, so longer bonds may be left out.", "The remaining notes are on the crystal's structure and ground state.", "The gap in r²SCAN is typically 20 to 30% too narrow, by our tests."], "caution": "Some of these results are doubtful; see the notes after them.", "structure": {"cell": {"a": 5.913, "b": 6.878, "c": 5.477}, "sites": [["Mg", "4a", 0.0831, 0.1246, 0], ["Sn", "4a", 0.0834, 0.6257, 0.0029], ["N", "4a", 0.0788, 0.6221, 0.382], ["N", "4a", 0.0852, 0.1276, 0.3843]], "relaxed_in": "r²SCAN", "starting_structure": "a calculated one from the Materials Project"}, "values": {"host_band_gap_eV": 2.27, "stable_charges": [1, 0], "transition_levels": [{"charges": "+1/0", "above_valence_band_eV": 2.24, "below_conduction_band_eV": 0.03, "kind": "shallow donor"}], "formation_energy_with_fermi_level_at_valence_band_top_eV": {"+1": -1.15, "0": 1.09}, "formation_energy_with_fermi_level_in_mid_gap_eV": -0.02, "growth_for_these_energies": {"chemical_potentials_from_elements_at_0_K_eV": {"Sb": -0.04, "Sn": 0.0}, "in_equilibrium_with": ["elemental Sn", "solid Mg₃N₂ from the Materials Project", "solid SnSb (structure by analogy)"]}}, "ground_state": {"method": "r²SCAN", "program": "our DFT code", "energy_above_hull_meV_per_atom": 0, "magnetic_order": "none"}, "notes_on_the_results": {"notes": ["Aligned by the mean electrostatic potential, HSE06's valence-band top lies 0.54 eV below r²SCAN's, and its conduction-band bottom 0.13 eV above r²SCAN's, whose gap is 1.59 eV with the supercell's settings. These values leave out spin–orbit coupling, which hardly changes the ground state's gap. Unless it is said below, a deep level stays put while those edges move, so its depth changes by that edge's shift.", "The formation energies and levels are from single points in our DFT code with r²SCAN, at the same k-point, on the structures that VASP relaxed: the perfect cell's and the defect's at charges of +1 and −1. The elements' energies are our DFT code's too, as the chemical potentials are. The structures, the spins, the orbitals that decide which states count and the band masses are VASP's. So are r²SCAN's own gap and band edges above.", "The level (+1/0) is shallow: no deeper state of its electron was found by a search that began in PBEsol, and a hydrogen-like model with a calculated band mass of 0.19 free-electron masses binds it by roughly 0.029 eV.", "At a charge of +1, it has 4 N at 2.01 Å, where Sn had 4 N at 2.07 Å.", "By these energies the crystal can't form from N₂ at 1000 K and 1 bar (−1.03 eV for N), so the growth that needs the least of that gas is taken, whether or not it is the best.", "At a charge of −1 the extra electrons spread widely from each of the search's usual starting structures that settled in PBEsol, whose conduction band lies too low. So four distorted starting structures were relaxed again at a k-point where that band lies 0.84 eV higher. The lowest structure that kept those electrons localised was relaxed in r²SCAN at the usual k-point, and kept them there too.", "With the Fermi level at the valence-band top, the formation energy is 4.77 eV at a charge of −1. By these runs that charge is never stable, and in a larger cell the defect may not keep it.", "With the Fermi level less than 1.15 eV above the valence-band top its energy is below zero, so it would form until it had pushed the Fermi level back."]}, "run_times": {"this_property": ["Our DFT code, r²SCAN single point, 4 runs: from 21 s (64 atoms, 1 k-point, charged cell) to 27 s (64 atoms, 1 k-point) on 4 vCPUs, summing to 97 s.", "Our DFT code, HSE06 single point (16 atoms, 54 k-points): 64 s on 16 vCPUs (Intel Xeon).", "Our DFT code, r²SCAN single point with band energies (16 atoms, 108 k-points, bands at 4 k-points): 27 s on 4 vCPUs (Intel Xeon Platinum 8488C).", "Our DFT code, r²SCAN DFPT Γ-point phonons, permittivity and Born charges with their ground state (16 atoms, 72 k-points, 294-point k-mesh for the density and further k-points of its own for the field's response): 64 s on 16 vCPUs (AMD EPYC).", "pydefect, finite-size charge corrections, 11 runs: 2 s each on 4 vCPUs (AMD EPYC), summing to 22 s.", "Its runs, timed or not, include those on the perfect crystal, and any on an element, but not those behind its hull of competing phases."]}}